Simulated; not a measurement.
{"formula": "Ca(OH)Cl", "space_group": "P6_3mc", "property": "point defect", "of": {"defect": "Mn on Ca's site"}, "method": {"name": "DD-RSH-CAM supercell at one k-point, with the atoms held where r²SCAN left them after a search in PBEsol, and corrected for its size", "program": "VASP 6.6.1, with our DFT code for the band gap and the permittivities, and pydefect 0.10.1 for the correction", "known_error": "Only four levels of V to Ni in semiconductors were checked, which were 0.5 eV from measured ones on average and up to 1.2."}, "notes": ["Charges from +3 to −3 were calculated, in a supercell of 56 atoms whose images lie 10.2 Å apart. There, at one mean-value k-point, away from Γ, VASP relaxed 45 defect structures with PBEsol, and then, with r²SCAN, the best at each charge that the defect held. A relaxation stops, often at its first step in the second functional, once it is predicted to gain under 4 meV more in the first or 8 meV in the second, and that gain is counted. One that runs out of steps may have up to 50 meV left. The size correction (after Kumagai and Oba) uses a static permittivity of 6.2 to 7.0 by axis.", "In our tests on nine oxides of Zn, Cd or main-group metals, DD-RSH-CAM's gap was always wider than the measured one, by 0.7 eV on average. So this gap may be too wide, and levels may lie nearer one edge or both than is given.", "The remaining notes are on the crystal's structure and ground state.", "The gap in r²SCAN is typically 20 to 30% too narrow, by our tests."], "caution": "Some of these results are doubtful; see the notes after them.", "values": {"host_band_gap_eV": 8.94, "stable_charges": [2, 1, 0, -3], "transition_levels": [{"charges": "+2/+1", "above_valence_band_eV": 0.86, "below_conduction_band_eV": 8.08}, {"charges": "+1/0", "above_valence_band_eV": 2.32, "below_conduction_band_eV": 6.62}, {"charges": "0/-3", "above_valence_band_eV": 8.52, "below_conduction_band_eV": 0.42}]}, "structure": {"cell": {"a": 3.866, "c": 9.81}, "sites": [["Ca", "2b", "1/3", "2/3", 0], ["O", "2a", 0, 0, 0.0667], ["H", "2a", 0, 0, 0.1652], ["Cl", "2b", "1/3", "2/3", 0.3164]], "relaxed_in": "r²SCAN", "starting_structure": "a calculated one from the Materials Project"}, "ground_state": {"method": "r²SCAN", "program": "our DFT code", "energy_above_hull_meV_per_atom": 0, "magnetic_order": "none"}, "notes_on_the_results": {"notes": ["VASP then ran DD-RSH-CAM on seven of the defect's structures and on the perfect cell, with the atoms held. Those are the states that were stable in r²SCAN or might become so, with any other spin that lay lowest in PBEsol but that neither of the two could hold, and the hybrid hasn't tested any other charge. The valence-band top is the perfect cell's highest level, moved by r²SCAN's step from its k-point to the true top, and the gap of 8.9 eV is DD-RSH-CAM's by our DFT code. DD-RSH-CAM's share of exact exchange falls from 100% at short range to 36% at long range, which is the inverse of the crystal's electronic permittivity, and is half way between at 0.4 Å.", "As the Fermi level rises through the gap, the defect's charge goes from +2 to +1, then 0, then −3. (+2/+1) lies 0.86 eV above the valence-band top and 8.08 eV below the conduction-band bottom. (+1/0) lies 2.32 eV above the valence-band top and 6.62 eV below the conduction-band bottom. (0/−3) lies 8.52 eV above the valence-band top and 0.42 eV below the conduction-band bottom. It takes more than one electron at once (negative U), and there the charge −1 lies 0.36 eV higher and −2 lies 1.17 eV higher.", "Counting from the valence-band top, the study from r²SCAN's energies, in HSE06's gap of 6.9 eV, has (+2/+1) at 1.18 eV; (+1/0) at 2.15 eV; (0/−3) at 6.44 eV. That puts (+2/+1) 5.71 eV, (+1/0) 4.74 eV and (0/−3) 0.45 eV below HSE06's conduction-band bottom.", "At a charge of +2, with three unpaired electrons and 84% of the atoms' spin on one Mn, it has 3 O at 1.88 Å, 3 H at 2.38 Å and 3 Cl at 2.37 Å, where Ca had 3 O at 2.33 Å, 3 H at 2.76 Å and 4 Cl at 2.87 to 3.10 Å (of which 1 Cl is now 3.61 Å away), and lies 0.4 Å off the site, and 3 H atoms have moved 0.8 Å towards the defect's site. At a charge of +1, with four unpaired electrons and 94% of the atoms' spin on one Mn, it has 3 O at 1.94 to 2.14 Å, 3 H at 2.41 to 2.60 Å and 3 Cl at 2.41 to 2.75 Å, where Ca had 3 O at 2.33 Å, 3 H at 2.76 Å and 4 Cl at 2.87 to 3.10 Å (of which 1 Cl is now 3.57 Å away), and lies 0.3 Å off the site, and 2 H atoms have moved 0.7 Å towards the defect's site. At a charge of 0, with five unpaired electrons and 98% of the atoms' spin on one Mn, it has 3 O at 2.16 Å, 3 H at 2.58 Å and 3 Cl at 2.73 Å, where Ca had 3 O at 2.33 Å, 3 H at 2.76 Å and 4 Cl at 2.87 to 3.10 Å (of which 1 Cl is now 3.42 Å away). At a charge of −3, with four unpaired electrons and 96% of the atoms' spin on one Mn, it has 2 H at 1.89 to 2.95 Å, 2 O at 2.01 to 2.52 Å and 2 Cl at 2.49 Å, where Ca had 3 O at 2.33 Å, 3 H at 2.76 Å and 4 Cl at 2.87 to 3.10 Å (of which 2 O are now 4.77 Å away, 2 H are now 5.03 to 5.07 Å away and 2 Cl are now 4.04 to 5.67 Å away), and lies 2.9 Å off the site, and one H atom has moved 2.1 Å off its site.", "In DD-RSH-CAM some of the charge is in a band at a charge of +3, so that state is left out.", "At a charge of −3, DD-RSH-CAM leaves a force of 1.1 eV/Å, net of any in the perfect cell, on an atom, so that state might gain up to some tenths of an eV by relaxing.", "At a charge of −3 at least one starting structure didn't settle, or rearranged the whole cell, and is left out. Where Mn has a partly filled d or f shell, its levels are less sure, since its structures and spins come from semilocal functionals, and a hybrid too can misplace such a shell.", "At a charge of −3 it has moved so far that it is really an interstitial beside a vacancy. Only the nearest neighbours are listed, so longer bonds may be left out."]}, "run_times": {"this_property": ["Our DFT code, r²SCAN DFPT permittivity and Born charges with their ground state (8 atoms, 108 k-points, further k-points of its own for the field's response): 13 s on 4 vCPUs (AMD EPYC).", "Our DFT code, RPA@r²SCAN dielectric matrix at one q-point with its ground state (8 atoms, 4 k-points, 1,139 empty bands, 150 eV screening cutoff): 5 s on 16 vCPUs (AMD EPYC).", "Our DFT code, DD-RSH-CAM single point (8 atoms, 50 k-points): 16 s on 16 vCPUs (Intel Xeon).", "Our DFT code, DD-RSH-CAM's screened stand-in single point with band energies (8 atoms, 50 k-points, bands at 1 k-point): 9 s on 16 vCPUs (AMD EPYC).", "Our DFT code, r²SCAN single point (8 atoms, 108 k-points): 7 s on 4 vCPUs (Intel Xeon).", "Our DFT code, HSE06 single point with band energies (8 atoms, 50 k-points, bands at 1 k-point): 7 s on 16 vCPUs (AMD EPYC).", "Our DFT code, r²SCAN single point with band energies (8 atoms, 192 k-points, bands at 4 k-points): 8 s on 4 vCPUs (Intel Xeon).", "Our DFT code, r²SCAN DFPT Γ-point phonons, permittivity and Born charges with their ground state (8 atoms, 108 k-points, further k-points of its own for the field's response): 23 s on 4 vCPUs (AMD EPYC).", "pydefect, finite-size charge corrections, 54 runs: 1 to 3 s each on 4 vCPUs, summing to 92 s.", "Its runs, timed or not, include those on the perfect crystal, and the semilocal search for the defect's structures."]}}